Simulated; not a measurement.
{"step": "SiBrCl3* → SiCl3* + Br*", "face": "HfSi(210)", "about": "Part of a network of reactions for the thermal atomic layer deposition of HfSi on itself. The slab was cut from the crystal at rev-vdW-DF2's lattice (a = 6.878, b = 3.778, c = 5.234 Å), and is 6.0 Å thick, with its lowest 42% of atoms held and Si outermost. In rev-vdW-DF2 it had the lowest surface energy of 39 endings of 9 low-index faces that aren't polar, each in its smallest cell, at chemical potentials midway between those of the film's equilibria with its two neighbouring solids. In rev-vdW-DF2's tests of this slab with Cl, CO and an adatom, a finer k-mesh than the energies' moved an energy of adsorption by up to 0.004 eV (0.2%), a wider cell (where the site was the same) by 0.009 eV (0.5%), and more held layers by 0.07 eV (4.1%), where the percentages are of those energies' mean size.", "method": "Plane-wave PAW DFT in our DFT code. rev-vdW-DF2 made the structures and vibrations, from starts that learned potentials proposed, and r²SCAN+rVV10, optB88-vdW and RPBE are single points on those structures. optB88-vdW is close kin to rev-vdW-DF2, so their agreement shows little, and RPBE has no dispersion, so it binds large fragments too weakly. A star marks what is adsorbed. Each fragment is alone in its cell on a clean face, where a film that grows is crowded and rough. Energies are electronic, with no zero-point energy unless they say so. The slab is Hf24Si24, with its lowest 20 atoms held, in a cell of 1.07 nm² by 25 Å, with a dipole correction. Its k-mesh is 2×2 shifted for structures and 3×3 for energies, which are extrapolated from a Gaussian smearing of 0.2 eV. Each energy had a search for lower electronic states. rev-vdW-DF2's also tested for a magnet, and the other methods have spin only where it found one. Wavenumbers are with the slab held still, so by the reduced mass the stretch of a bond to one of its atoms is too low, by up to about half where that atom is much the lighter. Reactants and products are each at their lowest found, and apart, from runs that aren't among those timed here. For a metal complex that any cycle doses, a whole silane, H2, O2, O3 and N2O, that is only among the forms in which it lands from the gas. Free molecules and solids were relaxed in rev-vdW-DF2 too, in cells and meshes of their own, and each method has one cutoff for them and the slab. Atoms count as bonded within 1.22 times the sum of their covalent radii plus 0.1 Å, and hollows of different stacking aren't told apart.", "search": "The learned potential PET-MAD began 18 scans and 40 guesses with the bonds half made, and refined the lowest, which it also tried at 24 other places. Another learned potential climbed from 32 copies of the lowest tops. DFT tried 2 of the lowest paths, and a lower one may exist. Moves between sites and conformers are taken to be faster than the step. One calculator jumped between all these structures, which is the likely cause of any warning on its trajectory's energy.", "known_errors": ["Against 15 barriers of small molecules on Ru, Rh, Ir and NiAl, derived from measurements (three are those of functionals that match molecular beams, one of them RPBE), the mean absolute error was 0.41 eV (46% of the mean size) in rev-vdW-DF2, 0.50 (55%) in r²SCAN+rVV10, 0.35 (39%) in optB88-vdW and 0.16 (18%) in RPBE. On average rev-vdW-DF2 put the 7 from the gas 0.56 eV (77%) too low, the 5 splittings on the surface 0.29 eV (31%) too low and the 3 recombinations 0.28 eV (22%) too high. In rev-vdW-DF2, 29 differences between them of over 0.2 eV (0.87 on average) were 58% off, and 86% had the right sign. So rev-vdW-DF2 missed our pass mark (0.2 eV and 25%, with differences under 50% off and 85% right in sign). RPBE met it. Trends between faces are barely tested. No measured case had a halogen, a precursor or a large ligand, or was on Mo or a silicide.", "A random 162 steps were searched again on PET-MAD alone, about three times as hard and from another seed. In rev-vdW-DF2 its top was over 0.1 eV lower (about 14% of a typical barrier) in 24, and that much higher in 11. Only 10 of the lower ones were converged saddles that lead to the products, and those were at most 0.5 eV lower.", "As a test of the program alone, VASP made r²SCAN+rVV10 single points on the same structures for 1099 steps of smaller fragments without spin. Its barriers differed from our DFT code's by a mean 0.004 eV (0.6% of their mean size), and by at most 0.03."], "outcome": "On the lowest proposed path DFT couldn't converge this step's saddle, so the barrier is only an estimate, which may be too high or too low. The top is no stationary point: DFT relaxed it with its reacting coordinates held where PET-MAD's path was highest, and with springs on any other bond within the adsorbate that was about to part. ", "reaction_energy_eV": {"rev-vdW-DF2": -2.24, "r²SCAN+rVV10": -2.16, "optB88-vdW": -2.26, "RPBE": -1.84, "range": "0.42 eV, 20% of their mean size (0.10 eV without RPBE)", "signs": "agree"}, "in_rev-vdW-DF2": {"apart": {"SiBrCl3*": "Br to 1 Hf", "Br*": "Br to 1 Hf", "SiCl3*": "Si to 1 Hf; Cl to 1 Hf (×2)"}, "at_the_top": {"bonds_to_the_slab_Å": {"Cl1–Hf(s)": [2.79], "Br5–Hf(s)": [2.87]}, "own_bonds_Å": {"Cl1–Si2": 2.15, "Si2–Cl3": 2.06, "Si2–Cl4": 2.05, "Si2–Br5": 2.34}, "bader_charge_e": -0.33, "bader_charges_e": {"Cl1": -0.73, "Si2": 2.42, "Cl3": -0.75, "Cl4": -0.7, "Br5": -0.57}, "work_function_eV": {"clean": 4.4, "with_it": 4.09}, "d_band_centre_of_the_bonded_atoms_when_clean_eV": 1.36, "largest_move_of_a_slab_atom_Å": 0.1, "wavenumbers_cm-1": "68i 31 39 44 66 80 96 106 137 154 177 217 403 488 557", "structure_Å": "Cl1 0.00 0.00 2.40; Si2 -0.36 2.02 3.03; Cl3 1.26 3.12 2.37; Cl4 -0.36 1.93 5.08; Br5 -2.27 3.18 2.32; Hf(s) 0.28 -0.37 -0.34; Hf(s) -2.10 4.24 -0.34"}}, "notes": ["SiBrCl3* is taken as it lands from the gas, with no full bond from its Si to the slab. A form with one may be much lower, and may be the one in which it lands on another face.", "In RPBE the reactant lies above the free molecule at this structure, so that method's rates here mean little."], "run_times": ["a search for a fragment's poses with the learned potential PET-MAD (53 atoms): 290 s on 16 vCPUs (AMD EPYC).", "a search for a step's saddles with the learned potential PET-MAD (53 atoms): 825 s on 16 vCPUs (AMD EPYC).", "rev-vdW-DF2 search for a saddle and its ends in our DFT code, with the learned potential PET-MAD choosing the steps, 2 runs (53 atoms): 595 to 1,492 s each on 16 vCPUs (Intel Xeon).", "rev-vdW-DF2 relaxation of a slab in our DFT code (48 atoms): 69 s on 16 vCPUs (Intel Xeon).", "rev-vdW-DF2 single point on a slab in our DFT code, with a search for lower electronic states, 3 runs (48 to 53 atoms): 46 to 580 s each on 16 vCPUs (AMD EPYC, Intel Xeon).", "r²SCAN+rVV10 single point on a slab in our DFT code, with a search for lower electronic states, 2 runs (48 to 53 atoms): 94 to 114 s each on 16 vCPUs (AMD EPYC).", "optB88-vdW single point on a slab in our DFT code, with a search for lower electronic states, 2 runs (48 to 53 atoms): 55 to 74 s each on 16 vCPUs (Intel Xeon).", "RPBE single point on a slab in our DFT code, with a search for lower electronic states, 2 runs (48 to 53 atoms): 33 s each on 16 vCPUs (AMD EPYC).", "searches for saddles and their ends with a learned potential, and not DFT (53 atoms): 18 s on one shared H100.", "rev-vdW-DF2 force constants of an adsorbate by finite differences in our DFT code (53 atoms): 967 s on 16 vCPUs (Intel Xeon)."]}